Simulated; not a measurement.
{"formula": "Zn2OS", "space_group": "I-42d", "property": "large polarons", "method": {"name": "r²SCAN, by Fröhlich's model and Feynman's solution of it, from the band masses, the Born charges and the vibrations at Γ", "program": "dft", "known_error": "In our tests on six simple semiconductors and halides, the electrons' coupling lay within 20% of the value that follows from measurements in five (listed by Devreese, arXiv:cond-mat/0004497) and was half of it in CuCl (whose measured phonon we took from memory), and holes, edges of d or f bands and compounds of Pb, Bi or Po weren't tested."}, "notes": ["Masses are in electron masses, at the polar phonons' energy from each band edge, and α is the Fröhlich coupling. The model leaves out short-range forces, which can trap a carrier whatever its α.", "The remaining notes are on the crystal's structure and ground state.", "The gap of an oxide of Zn, Cd, In or tetravalent Sn in r²SCAN is often half the real one."], "values": {"electron_frohlich_coupling": 0.616, "electron_polaron_binding_meV": 34, "electron_polaron_mass_m_e": 0.21, "hole_frohlich_coupling": 1.59, "hole_polaron_binding_meV": 89, "hole_polaron_mass_m_e": 1.8, "mean_longitudinal_polar_phonon_meV": 55}, "structure": {"cell": {"a": 4.958, "c": 9.901}, "sites": [["Zn", "8d", 0.1943, 0.25, 0.125], ["O", "4a", 0, 0, 0], ["S", "4b", 0, 0, 0.5]], "relaxed_in": "r²SCAN", "starting_structure": "a calculated one from the Open Quantum Materials Database"}, "ground_state": {"method": "r²SCAN", "program": "dft", "energy_above_hull_meV_per_atom": 65, "magnetic_order": "none"}, "notes_on_the_results": {"notes": ["ε∞ is 5.16 and ε₀ is 9.63, and 1/ε∞ − 1/ε₀, as a mean over directions, is 0.0899. The longitudinal polar modes that screen most lie between 41 and 63 meV.", "Electrons, at Γ: the conductivity mass is 0.19, and α uses ⟨√m⟩² = 0.19. Summed over the polar modes, α is 0.62, and with a mean phonon of 55 meV the length √(ħ/2mω) is 19.2 Å. The polaron is bound by 34.1 meV, and its mass is 0.21.", "Holes, at Γ: the conductivity mass is 1.2, and α uses ⟨√m⟩² = 1.2. Summed over the polar modes, α is 1.59, and with a mean phonon of 55 meV the length √(ħ/2mω) is 7.5 Å. The polaron is bound by 89.3 meV, and its mass is 1.8. With the band's anisotropy, the coupling adds to the polaron's mass, to first order, as α = 2.17 would in a round band. By direction and band, the masses run from about 0.22 to 2.4 or more, so one mass stands for them only roughly. The band is no ellipsoid, and by a rough estimate its warping could change the polaron's mass by a tenth to a fifth.", "Each band within 0.12 eV of an edge is calculated out to 0.4 Å⁻¹ from it, and interpolated smoothly between the calculated directions. The conductivity mass is from the carriers' mean squared speed in those bands, by Boltzmann's weights. Their kT is set to two fifths of the phonons' energy, so that a parabolic band's current would be carried at that energy.", "For the coupling and the range of masses, a band is taken as a parabola in each direction, which understates α and the polaron's mass where it flattens further out. Where it doesn't reach the phonons' energy, the parabola is fitted where it comes nearest to that, and is rough. In the coupling, a split-off band counts by its Boltzmann factor at 300 K, or is left out if it's over 0.04 eV away and flat in some direction. A polaron's mass is the conductivity mass times the factor that Feynman's whole solution gives for the ellipsoid that best fits its band."]}, "run_times": {"this_property": ["r²SCAN DFPT Γ-point phonons, permittivity and Born charges with their ground state (8 atoms, 128 k-points, 432-point k-mesh for the density and further k-points of its own for the field's response): 28 s on 16 vCPUs (AMD EPYC).", "r²SCAN single point with band energies (8 atoms, 75 k-points, bands at 49 k-points): 12 s on 4 vCPUs (AMD EPYC).", "r²SCAN single point with band energies (8 atoms, 75 k-points, bands at 169 k-points): 25 s on 4 vCPUs (Intel Xeon).", "Together these used 9.9 vCPU-minutes."]}}